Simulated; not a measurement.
{"formula": "La3FeC4", "space_group": "C2/m", "property": "plasma frequency and Fermi velocity", "method": {"name": "r²SCAN", "program": "The DFT code and BoltzTraP2 26.3.1", "known_error": "In our tests on 28 metals, its plasma frequencies missed the measured ones by 13% in the median and were mostly too high, most of all in the magnets Fe and FeSn, at 1.7 and 2.6 times the measured."}, "notes": ["BoltzTraP2 interpolated the bands from 5473 irreducible k-points. The sums over the Fermi surface are at 300 K, without spin–orbit coupling. The plasma frequency is Drude's, unscreened. All electrons are taken to have one mean free path λ, which isn't calculated. Correlations that make electrons heavier are left out.", "These are the figures of the magnetic order that is given, and can change much with that order.", "The remaining notes are on the crystal's structure and ground state.", "r²SCAN puts the magnetic metals Cr, Fe and Co too low in energy beside many of their compounds, so one that has been made can seem unstable, most of all where that element is among its competing phases.", "r²SCAN can give a metal moments that are too large, or that the real one lacks, and can choose the wrong order."], "caution": "The crystal's structure or ground state is in some doubt; see the notes after the results.", "structure": {"cell": {"a": 16.43, "b": 3.782, "c": 4.512, "beta": 99.37}, "sites": [["La", "2a", 0, 0, 0], ["La", "4i", 0.1739, 0, 0.7123], ["Fe", "2d", 0, 0.5, 0.5], ["C", "4i", 0.3352, 0, 0.7759], ["C", "4i", 0.4047, 0, 0.6584]], "relaxed_in": "r²SCAN", "starting_structure": "a calculated one from the Alexandria database"}, "values": {"plasma_frequency_eV": 1.93, "rms_fermi_velocity_1e5_m_per_s": 2.55, "resistivity_times_mean_free_path_1e-16_ohm_m2": 36.9, "lowest_plasma_frequency_eV": 1.4, "highest_plasma_frequency_eV": 2.37, "resistivity_times_mean_free_path_along_best_axis_1e-16_ohm_m2": 26.7, "resistivity_times_mean_free_path_along_worst_axis_1e-16_ohm_m2": 60.8}, "ground_state": {"method": "r²SCAN", "program": "dft", "energy_above_hull_meV_per_atom": 38, "magnetic_order": "antiferromagnetic", "kind_of_order_is_decided_in_this_method": false}, "notes_on_the_results": {"notes": ["The plasma frequency is 2.37 eV at 17° from a, 1.91 along b and 1.40 at 17° from the normal to the ab plane, with a root mean square of 1.93. On their own k-mesh, these sums have 0.38 states per eV and atom at the Fermi level.", "The resistivity times λ is 26.7 × 10⁻¹⁶ Ω m² at 16° from a, 36.4 along b and 60.8 at 16° from the normal to the ab plane, with a harmonic mean of 36.9.", "The remaining notes are on the crystal's structure and ground state.", "The magnetic order is undecided, since the lowest states are too close to rank with confidence."]}, "run_times": {"this_property": ["r²SCAN single point with band energies, 17 runs (16 atoms, 360 k-points, spin-polarised): from 43 s (bands at 69 k-points) to 3.0 min (bands at 782 k-points) on 16 vCPUs, summing to 31 min.", "BoltzTraP2, band interpolation and Boltzmann transport, 4 runs (16 atoms, 12 bands): from 3 s (69 irreducible k-points) to 18 s (1,675 irreducible k-points) on 4 vCPUs (AMD EPYC), summing to 31 s.", "BoltzTraP2, band interpolation and Boltzmann transport (16 atoms, 12 bands, 5,473 irreducible k-points): 67 s on 32 vCPUs (AMD EPYC).", "Together these used 8.8 vCPU-hours."]}}